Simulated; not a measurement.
{"formula": "Cr7C3", "space_group": "Pnma", "property": "relaxed structure and ground state", "method": {"name": "rev-vdW-DF2", "program": "VASP 6.6.1", "in_general": "The crystal is relaxed with density functional theory in VASP, a plane-wave PAW code, using rev-vdW-DF2, a nonlocal van der Waals functional, with spin. DFT starts from a learned potential's guess (PET-MAD or PET-OMat) where that lies near the starting structure, and from the starting structure too where the guess goes far. A few collinear magnetic orders are tried wherever a moment survives, and the relaxation keeps the starting symmetry unless such an order lowers it. All this is at 0 K, for perfectly ordered crystals, without zero-point energy, spin–orbit coupling or a Hubbard U. VASP gives the energies, forces and stresses, and our own optimiser moves the atoms and the cell, with the stress corrected for the finite cutoff."}, "structure": {"cell": {"a": 4.479, "b": 6.881, "c": 12.012}, "sites": [["Cr", "4c", 0.0564, 0.25, 0.1266], ["Cr", "4c", 0.2323, 0.25, 0.7058], ["Cr", "4c", 0.251, 0.25, 0.9174], ["Cr", "8d", 0.0623, 0.0658, 0.3124], ["Cr", "8d", 0.2488, 0.0667, 0.5235], ["C", "4c", 0.4649, 0.25, 0.0618], ["C", "8d", 0.0278, 0.0348, 0.8419]], "relaxed_in": "rev-vdW-DF2", "starting_structure": "a measured one from the Crystallography Open Database", "before_relaxation": {"space_group": "Pnma", "cell": {"a": 4.526, "b": 7.01, "c": 12.142}, "sites": [["Cr", "4c", 0.057, 0.25, 0.126], ["Cr", "4c", 0.25, 0.25, 0.706], ["Cr", "4c", 0.261, 0.25, 0.916], ["Cr", "8d", 0.056, 0.064, 0.311], ["Cr", "8d", 0.25, 0.065, 0.521], ["C", "4c", 0.459, 0.25, 0.062], ["C", "8d", 0.028, 0.029, 0.842]]}}, "values": {"volume_Å3_per_atom": 9.26, "density_g_per_cm3": 7.18, "formation_energy_eV_per_atom": -0.155, "band_gap_eV": 0.0, "magnetic_order": "none"}, "measured": ["Measured at an unlisted temperature: a = 4.526 Å, b = 7.010 Å and c = 12.142 Å (Annales de Chimie (Paris) 5, 461, 1970; COD 1009019). The relaxed volume is 3.9% smaller. In the measured cell, the relaxed fractional coordinates put every atom within 0.08 Å of its measured place."], "notes_on_the_results": {"notes": ["Relaxed Cr₇C₃: space group Pnma, 40 atoms in the primitive cell, 9.26 Å³ per atom, 7.18 g/cm³", "Neighbours: Cr1 and Cr4 have 3 C at 1.99 to 2.03 Å and 11 Cr at 2.53 to 2.70 Å. Cr2 has 4 C (2 at 2.07 and 2 at 2.39 Å, the nearest two 91° apart) and 11 Cr at 2.48 to 2.75 Å. Cr3 has 3 C (1 at 1.98 and 2 at 2.00 Å) and 12 Cr at 2.52 to 2.75 Å. Cr5 has 4 C (2 at 2.05 to 2.06 and 2 at 2.42 to 2.50 Å, the nearest two 146° apart) and 11 Cr at 2.48 to 2.67 Å. C1 and C2 have 8 Cr (6 at 1.98 to 2.07 and 2 at 2.39 to 2.50 Å).", "Formation energy: −0.155 eV per atom, from antiferromagnetic bcc Cr (space group Im-3m) and graphite (space group P6_3/mmc).", "Magnetism: no moments. No lower state came from starting with parallel or opposed spins.", "Band gap (rev-vdW-DF2): none, so it is a metal. The density of states at the Fermi level, averaged over about 0.1 eV, is 0.82 per eV per atom."]}, "run_times": {"this_calculation": ["The learned potential PET-OMat, first guess at the structure, which DFT may not use (40 atoms): 16 s on 4 vCPUs (AMD EPYC).", "VASP, rev-vdW-DF2 single point, 17 runs: from 8.3 min (40 atoms, 12 k-points, spin-polarised, light settings) to 1.9 h (80 atoms, 36 k-points, spin-polarised, light settings) on 32 vCPUs, summing to 7.7 h.", "The learned potential PET-OMat, finite-difference Hessian to precondition DFT's relaxation (40 atoms): 10 s on 4 vCPUs (Intel Xeon).", "VASP, rev-vdW-DF2 relaxation (40 atoms, 60 k-points, 5 steps): 36 min on 32 vCPUs (Intel Xeon).", "VASP, rev-vdW-DF2 single point with band energies (40 atoms, 120 k-points, bands at 90 k-points): 59 min on 32 vCPUs (AMD EPYC).", "Together these used 298 vCPU-hours."]}}